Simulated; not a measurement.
{"formula": "BaLa2In2S7", "space_group": "Pbam", "property": "the band gap in LAK, TASK, mTASK or HLE17, semilocal stand-ins for a hybrid", "method": {"name": "a meta-GGA made for gaps, starting from the crystal as relaxed in r²SCAN", "program": "VASP 6.6.1", "settings": {"functional": "TASK"}, "in_general": "Each meta-GGA is self-consistent on the ground state's structure and magnetic order, without spin–orbit coupling. Against measured gaps, our mean signed errors for s–p semiconductors and for insulators over 4.5 eV were: TASK +0.1 and −0.5 eV, mTASK +0.4 and +0.5, LAK −0.2 and −2.4, HLE17 −0.3 and −1.7, and r²SCAN −0.6 and −2.5. All were low for oxides with empty d shells, and TASK averaged −0.7 in oxides and fluorides. VASP gives the levels, and our own scripts find the band edges. Any check in GPAW calls Libxc through a wrapper of our own for LAK and HLE17, and makes some of its PAW files afresh."}, "structure": {"cell": {"a": 11.678, "b": 12.505, "c": 4.09}, "sites": [["Ba", "2a", 0, 0, 0], ["La", "4g", 0.1195, 0.3551, 0], ["In", "4h", 0.2087, 0.6212, 0.5], ["S", "2d", 0, 0.5, 0.5], ["S", "4g", 0.1402, 0.7141, 0], ["S", "4h", 0.0861, 0.1944, 0.5], ["S", "4h", 0.2136, 0.9373, 0.5]], "relaxed_in": "r²SCAN", "starting_structure": "a calculated one from the Open Quantum Materials Database"}, "values": {"band_gap_in_TASK_in_eV": null, "excess_of_the_least_direct_gap_over_the_band_gap_in_TASK_in_eV": null}, "notes_on_the_results": {"notes": ["Band gap in TASK, by VASP, on the structure that r²SCAN gave: not settled, since its levels did not come out the same twice. On its self-consistent mesh alone it had a gap of 2.48 eV, which can't be trusted and isn't counted."]}, "run_times": {"this_calculation": ["VASP, TASK ground state and band-edge search, with its SCF unconverged (24 atoms, 20 k-points): 91 min on 16 vCPUs (AMD EPYC)."]}}